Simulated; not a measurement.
{"formula": "LiInMo3O8", "space_group": "P3m1", "property": "point defect", "of": {"defect": "Sn on In's site"}, "method": {"name": "r²SCAN supercell at one k-point, searched from several starting structures in PBEsol, corrected for its size, and set against HSE06's band edges", "program": "VASP 6.6.1, with our DFT code for the band edges and the permittivity, and pydefect 0.10.1 for the correction"}, "notes": ["Charges from +1 to −1 were calculated, in a supercell of 78 atoms whose images lie 9.9 Å apart. There, at one mean-value k-point, away from Γ, VASP relaxed ten defect structures with PBEsol, and then, with r²SCAN, the best at each charge that the defect held. A relaxation stops, often at its first step in the second functional, once it is predicted to gain under 4 meV more in the first or 8 meV in the second, and that gain is counted. One that runs out of steps may have up to 50 meV left. The size correction (after Kumagai and Oba) uses a static permittivity of 8.5 to 16.1 by axis.", "Only the nearest neighbours are listed, so longer bonds may be left out. In such a compound of Mo, HSE06's gap may be too wide as well as too narrow, and the levels' depths err with it. The edges' error also passes into the formation energies of charged states, and of those with a shallow or localised carrier.", "The remaining notes are on the crystal's structure and ground state.", "The gap in r²SCAN is typically 20 to 30% too narrow, by our tests."], "caution": "Some of these results are doubtful; see the notes after them.", "values": {"host_band_gap_eV": 2.68, "stable_charges": [1, 0], "further_charges_may_be_stable": true, "transition_levels": [{"charges": "+1/0", "above_valence_band_eV": null, "below_conduction_band_eV": null}], "formation_energy_with_fermi_level_at_valence_band_top_eV": {"+1": -1.46, "0": null}, "formation_energy_with_fermi_level_in_mid_gap_eV": -0.12, "growth_for_these_energies": {"favours_the_defect": "most", "chemical_potentials_from_elements_at_0_K_eV": {"Sn": 0.0, "In": -0.59}, "in_equilibrium_with": ["solid MoO₂ from the Materials Project", "solid SnO₂ from the Materials Project", "solid Li₂SnMo₃O₈ from OQMD"]}, "unpaired_electrons": {"+1": 0, "0": 1}}, "structure": {"cell": {"a": 5.737, "c": 5.02}, "sites": [["Li", "1a", 0, 0, 0], ["In", "1b", "1/3", "2/3", 0.0331], ["Mo", "3d", 0.813, 0.187, 0.555], ["O", "1a", 0, 0, 0.3604], ["O", "1c", "2/3", "1/3", 0.8352], ["O", "3d", 0.1587, 0.8413, 0.7795], ["O", "3d", 0.5007, 0.4993, 0.3174]], "relaxed_in": "r²SCAN", "starting_structure": "a calculated one from the Materials Project"}, "ground_state": {"method": "r²SCAN", "program": "our DFT code", "energy_above_hull_meV_per_atom": 0, "magnetic_order": "none"}, "notes_on_the_results": {"notes": ["Aligned by the mean electrostatic potential, HSE06's valence-band top lies 0.56 eV below r²SCAN's, and its conduction-band bottom 0.39 eV above r²SCAN's, whose gap is 1.73 eV with the supercell's settings. Unless it is said below, a deep level stays put while those edges move, so its depth changes by that edge's shift.", "It isn't known whether the defect can turn negative.", "At a charge of +1, it has 6 O at 2.08 to 2.13 Å, where In had 6 O at 2.15 to 2.19 Å. At a charge of 0 the defect has the localised electron. 28% of its orbital is on one Mo, with 39% in all on two more Mo and 19% in all on three O nearby. The first Mo's 6 bonds to O, of 1.96 to 2.09 Å, lengthen by between 0.00 and 0.04 Å.", "The following capture's numbers are only for information, and aren't settled, since the energy of one of its two charges isn't. At a charge of 0 the defect can capture a hole from the valence-band top, which frees 2.10 eV. The atoms then move, by 0.9 amu^½ Å in mass-weighted distance, and give 0.42 eV to phonons, so the emission peaks at 1.69 eV. Of that relaxation, 0.15 eV is the correction for the cell's size, mostly for the ions' polarisation beyond it. The motion and its forces are only those within the cell. By the forces that set off that motion, the phonons' mean energy is 79 meV, and so the Huang–Rhys factor is 5.3. That makes the band 0.43 eV wide at half its height in the cold, and 0.45 eV at 300 K. The two states' parabolas cross 1.7 eV up, which is the classical barrier to capture without light. Any error in HSE06's gap passes into these energies.", "At a charge of −1 the extra electrons spread widely from each of the search's usual starting structures that settled in PBEsol, whose conduction band lies too low. So four distorted starting structures were relaxed again at a k-point where that band lies 0.10 eV higher. None gave a settled structure with those electrons localised in the gap. A DX centre isn't ruled out.", "At a charge of 0 the electron is loosely trapped. In our tests such ones came out up to 1.1 eV deeper than in HSE06, so that charge's energy and levels aren't settled.", "These numbers aren't settled, and are only for information. With the Fermi level at the valence-band top, the formation energy came out at 0.65 eV at a charge of 0. A localised carrier's energy is from an orbital of the distorted cell without it, and moves with its band edge from r²SCAN to HSE06. Counted from the valence-band top, the runs put the level (+1/0) at 2.10 eV.", "O₂ is taken as no richer than at 1000 K and 1 bar, and all else is at 0 K. With the Fermi level less than 1.46 eV above the valence-band top its energy is below zero, so it would form until it had pushed the Fermi level back."], "on_the_method": {"known_error": "Twenty donors' levels were 0.15 eV from measured ones on average, but the seven deeper than 0.1 eV were 0.4 off and the worst 1.4; formation energies were 0.5 eV off for Schottky and Frenkel pairs, nearly all in halides, and a like calculation of neutral oxygen vacancies was 0.8 eV off."}}, "run_times": {"this_property": ["Our DFT code, r²SCAN single point (13 atoms, 80 k-points): 7 s on 4 vCPUs (Intel Xeon).", "Our DFT code, HSE06 single point with band energies (13 atoms, 80 k-points, bands at 2 k-points): 38 s on 16 vCPUs (Intel Xeon).", "Our DFT code, r²SCAN single point with band energies (13 atoms, 150 k-points, bands at 4 k-points): 11 s on 4 vCPUs (Intel Xeon).", "Our DFT code, r²SCAN DFPT Γ-point phonons, permittivity and Born charges with their ground state (13 atoms, 150 k-points, further k-points of its own for the field's response): 49 s on 16 vCPUs (Intel Xeon).", "pydefect, finite-size charge corrections, 15 runs: 1 to 3 s each on 4 vCPUs (AMD EPYC), summing to 35 s.", "Its runs, timed or not, include those on the perfect crystal, and any on an element, but not those behind its hull of competing phases."]}}